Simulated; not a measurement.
{"formula": "MnFeP", "space_group": "Pnma", "property": "relaxed structure and formation energy", "method": {"name": "r²SCAN", "program": "dft", "known_error": "On magnetic metals in our tests, it missed measured formation enthalpies by 0.08 eV per atom and volumes by 2% on average. Its competing phases and elements may have used any of our builds. Put on one zero, their energies agreed within 0.13 meV per atom in nine of ten, but about one magnetic run in fifty ended in another state."}, "notes": ["A learned potential took the relaxation's first steps, and DFT finished it. No distortion of lower symmetry was looked for, except any that an order of spins or orbitals brings, so the crystal may be unstable against one.", "The hull is built from a list of measured and predicted phases of these elements, in the same method. Most of those were relaxed by a learned potential and then loosely by DFT, which in a few left the potential's cell as it was.", "In our tests the cohesive energies of 22 transition metals missed by 0.4 eV per atom on average, and a compound carries its elements' errors in proportion.", "The states at the Fermi level are averaged over about 0.1 eV.", "A real form can lie above another if it is made at high pressure or temperature. DFT can also misrank two forms, as r²SCAN puts rutile above anatase, and hcp Co above bcc.", "r²SCAN puts the magnetic metals Cr, Fe and Co too low in energy beside many of their compounds, so one that has been made can seem unstable, most of all where that element is among its competing phases. In our tests, the formation energies of CoSb, Co₂P, Zr₂Co, HfCo₂, FeGe, FeSi and Cr₃Si lay about 0.1 to 0.2 eV per atom above measured ones, but those of Pt's alloys with Cr or Fe (CrPt₃, FePt, FePt₃ and Fe₃Pt) lay about as far below.", "r²SCAN can give a metal moments that are too large, or that the real one lacks, and can choose the wrong order.", "r²SCAN's large moments on Mn made several metals' volumes over 5% too large in our tests."], "caution": "Some of these results are doubtful; see the notes after them.", "structure": {"cell": {"a": 5.876, "b": 3.57, "c": 6.626}, "sites": [["Mn", "4c", 0.0189, 0.25, 0.1769], ["Fe", "4c", 0.1553, 0.25, 0.5627], ["P", "4c", 0.2819, 0.25, 0.8754]], "relaxed_in": "r²SCAN", "before_relaxation": {"source": "a calculated one from the Materials Project", "space_group": "Pnma", "cell": {"a": 5.787, "b": 3.517, "c": 6.62}, "sites": [["Mn", "4c", 0.0302, 0.25, 0.1718], ["Fe", "4c", 0.1474, 0.25, 0.5627], ["P", "4c", 0.2692, 0.25, 0.876]]}}, "values": {"formation_energy_eV_per_atom": -0.5, "energy_above_hull_meV_per_atom": 36, "cohesive_energy_eV_per_atom": 4.26, "band_gap_eV": 0.0, "states_at_fermi_level_per_eV_per_atom": 0.19, "unenhanced_sommerfeld_coefficient_mJ_per_K2_per_mol_of_atoms": 0.45, "density_g_per_cm3": 6.78, "volume_Å3_per_atom": 11.58, "magnetic_order": "ferromagnetic", "kind_of_order_is_decided_in_this_method": true, "net_moment_μB_per_formula_unit": 3.99, "dimensions_of_bonding": 3, "is_polar": false, "nearest_neighbours_Å": {"Fe–P": 2.2, "Mn–P": 2.51}, "neighbours": {"Mn": "5 P (2 at 2.51, 1 at 2.53 and 2 at 2.54 Å), 6 Fe at 2.66 to 2.72 Å and 2 Mn at 2.95 Å [1 more P at 3.28 Å]", "Fe": "4 P (3 at 2.20 and 1 at 2.23 Å), 6 Mn at 2.66 to 2.72 Å and 2 Fe at 2.68 Å [FeP₄ tetrahedron, angles 99 to 118°]", "P": "4 Fe (3 at 2.20 and 1 at 2.23 Å) and 5 Mn (2 at 2.51, 1 at 2.53 and 2 at 2.54 Å)"}, "lowest_mixture_of_other_formulas": [{"formula": "MnFe3P2", "space_group": "Pm", "share_of_atoms": 0.5, "formation_energy_eV_per_atom": -0.404, "structure_is_from": "the Materials Project"}, {"formula": "Mn3FeP2", "space_group": "Pmc2_1", "share_of_atoms": 0.5, "formation_energy_eV_per_atom": -0.521, "structure_is_by_analogy": true}], "energy_above_that_mixture_meV_per_atom": -37}, "notes_on_the_results": {"notes": ["Through its 5 P, Mn shares edges with 6 Mn and 6 Fe, and corners with 8 Mn (Mn–P–Mn 134 to 139°) and 8 Fe. Through its 4 P, Fe shares edges with 6 Mn and 2 Fe, and corners with 8 Mn and 8 Fe (Fe–P–Fe 108 to 126°).", "The formation energy is relative to antiferromagnetic δ-Mn (lower in r²SCAN than its usual form), ferromagnetic bcc Fe and black P (measured enthalpies usually start from red P or else from white P, which lies higher).", "The crystal lies 36 meV per atom above another structure of this formula, one built by analogy with a form of MnNiP, in space group P-62m. That structure has a formation energy of −0.536 eV per atom and 11.5 Å³ per atom, and is listed with 9 atoms in its primitive cell. On its own mesh of k-points, that structure's gap is zero in r²SCAN (a full calculation may find another magnetic order, and a gap that differs by about 1 eV).", "The relaxed crystal is itself among the listed phases, one from the Materials Project, and the Materials Project or the COD lists a sample in its space group.", "It has no gap, as the valence and conduction bands overlap, by at least 0.39 eV."]}, "run_times": {"relaxation_and_ground_state": ["r²SCAN single point, 17 runs (spin-polarised): from 16 s (12 atoms, 72 k-points) to 77 s (24 atoms, 160 k-points, light settings) on 4 vCPUs, summing to 11 min.", "r²SCAN relaxation (12 atoms, 280 k-points, spin-polarised, 6 steps): 88 s on 4 vCPUs (Intel Xeon Platinum 8488C).", "r²SCAN relaxation, 3 runs (12 atoms, spin-polarised): from 4 s (240 k-points, 7 steps) to 6 s (280 k-points, 8 steps) on one H100 GPU, summing to 15 s.", "r²SCAN relaxation, 2 runs (24 atoms, 160 k-points, spin-polarised, 7 steps): 32 s each on 16 vCPUs (AMD EPYC).", "r²SCAN single point, 6 runs (12 atoms, spin-polarised): from 1.9 min (320 k-points, light settings) to 7.7 min (672 k-points) on 4 vCPUs, summing to 25 min.", "r²SCAN single point, 7 runs (spin-polarised): from 18 s (24 atoms, 336 k-points) to 91 s (24 atoms, 160 k-points, light settings) on one H100 GPU, summing to 6.8 min.", "r²SCAN single point, with its SCF unconverged, 3 runs (spin-polarised, light settings): from 6.0 min (12 atoms, 320 k-points) to 15 min (24 atoms, 160 k-points) on 4 vCPUs (Intel Xeon), summing to 34 min.", "r²SCAN single point with band energies, 2 runs (12 atoms, 672 k-points, spin-polarised): 56 s (bands at 282 k-points) and 1.7 min (bands at 7 k-points) on 16 vCPUs.", "r²SCAN single point with band energies, 3 runs (12 atoms, 672 k-points, spin-polarised): from 3.7 min (bands at 45 k-points) to 7.9 min (bands at 422 k-points) on 4 vCPUs (Intel Xeon), summing to 19 min.", "Together these used 7.0 vCPU-hours and 7.0 min of an H100."]}}